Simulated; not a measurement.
{"material": "amorphous Ti₀.₇Y₀.₃O₁.₈₅ on AlGaAs₂", "family": "amorphous insulators on silicon, germanium and other cubic channels", "design": {"channel": "AlGaAs2", "host": "Ti", "guest": "Y", "share": 0.3, "nitrogen": 0}, "what": "one periodic stack of amorphous Ti₀.₇Y₀.₃O₁.₈₅ and AlGaAs₂(001), with two interfaces", "formula": "Al24Ga24Ti32Y14As40O97", "method": "A stack is periodic, with two abrupt interfaces on AlGaAs₂(001), and has no native oxide, interlayer, hydrogen or fixed charge. Both of the channel's faces end in Al and Ga. The insulator has just enough extra anions to take the electrons of the faces' cut bonds. The channel is an unstrained, ordered cell of eight atoms, and not a random alloy. The insulator was melted and quenched between the faces by the learned potential PET-MAD, with every mass set to 25 u, under restraints that keep the channel whole, its back bonds free of anions, the anions apart and the film unpolarised. Then r²SCAN relaxed it for up to about eight steps at one k-point, with the channel's inner planes held, and lined up the two sides by the potentials at their atoms. The insulator's edges are medians over 6 cells of the glass alone, which PET-MAD quenched and r²SCAN relaxed. They are from PBE0 with 1/ε∞ of exact exchange, in one snapshot of PET-MAD's zero-point and 300 K vibrations. The channel's edges are HSE06's at r²SCAN's lattice, with the valence edge raised as spin–orbit coupling raises r²SCAN's. The code is our DFT code, but for the channel's lattice and spin–orbit shift and the glass's ε∞, which are VASP's.", "check_against_measurements": {"summary": "This method failed its check, against internal photoemission from one group on 12 channels and photoemission from seven groups on silicon. Between channels, a change in the insulator's conduction edge over the channel's valence edge was 0.68 eV off (root mean square), where 0.5 was allowed and predicting no change gives 0.70. A change of insulator was 0.69 eV off for electrons, against 0.64, and 0.87 for holes, against 0.92. Without silica, both were about twice as far off as predicting no change. Against internal photoemission, the conduction edges of insulators other than silica lay 0.5 eV too low on silicon, on average, and 0.5 eV too high on germanium. Barriers for holes were 0.7 eV too high on average, and Al₂O₃'s and HfO₂'s on silicon 0.9 to 2.3 eV too high. Nine of the alloy channels weren't compared, SiGe among them. The channel's gap, which the barrier for electrons subtracts, is unchecked, as are the density, the permittivity and the bonds.", "properties": {}}, "caveats": ["The potential feels no long-range field, and it sets where the ions near the interface end up, and so the interface's dipole. Melting eight pairs again in r²SCAN moved their mean barriers by up to 0.7 eV, and the standard errors leave that out.", "A stack has a gap if r²SCAN gives it over 0.3 eV at its one k-point. The others are averaged in, and the mean is unsound if they are the majority.", "By our own rule, a cell is partly crystallised if its cations' strongest Bragg peak is over half a perfect crystal's. Glassy ones have 0.15 to 0.4 of it, and some lie between.", "The hybrid's gaps of these glasses can miss those of real films by about 2 eV either way. Silica's is 9.9 eV against a measured 8.9 (Afanas'ev and Stesmans, 2000)."], "this_stack": {"electron_barrier_ev": 0.168, "hole_barrier_ev": 3.005, "r2scan_gap_at_one_k_point_ev": 1.058}, "mean_of_all_stacks": {"electron_barrier_ev": 0.202, "hole_barrier_ev": 2.969, "percent_with_a_gap": 100.0}, "partly_crystallised": false, "strongest_bragg_peak_of_the_cations": 0.248, "mean_atom_of_the_channel_faces": {"bonds_to_insulator_anions": 2.062, "bonds_to_insulator_cations": 0.125, "bonds_along_the_face": 0.0, "share_with_under_four_bonds": 0.0}, "largest_force_left_ev_angstrom": 0.057, "quench_ps": 14.7, "structure_from_learned_potential": {"lattice_angstrom": [[11.347, 0.0, 0.0], [0.0, 11.347, 0.0], [0.0, 0.0, 30.471]], "sites_fractional": [["Al", 0.9713, 0.9738, 0.469], ["Ga", 0.2782, 0.2529, 0.4732], ["Al", 0.0302, 0.5468, 0.4726], ["Ga", 0.2536, 0.7377, 0.4574], ["Al", 0.5312, 0.0228, 0.4657], ["Ga", 0.7444, 0.2341, 0.4568], ["Al", 0.5083, 0.4391, 0.5042], ["Ga", 0.7554, 0.781, 0.4533], ["As", 0.1318, 0.3812, 0.4286], ["As", 0.3807, 0.1254, 0.4209], ["As", 0.1244, 0.8802, 0.421], ["As", 0.3881, 0.6063, 0.4216], ["As", 0.6194, 0.3885, 0.4278], ["As", 0.8856, 0.1187, 0.4166], ["As", 0.6155, 0.8863, 0.4113], ["As", 0.8815, 0.6313, 0.4197], ["Al", 0.0089, 0.2572, 0.3753], ["Ga", 0.2508, 0.0034, 0.3739], ["Al", 0.004, 0.7546, 0.3722], ["Ga", 0.2536, 0.4996, 0.3748], ["Al", 0.5033, 0.2574, 0.3755], ["Ga", 0.7535, 0.0048, 0.3694], ["Al", 0.4911, 0.7423, 0.3724], ["Ga", 0.7492, 0.5023, 0.3758], ["As", 0.1246, 0.125, 0.3258], ["As", 0.3754, 0.375, 0.3258], ["As", 0.1246, 0.625, 0.3258], ["As", 0.3754, 0.875, 0.3258], ["As", 0.6246, 0.125, 0.3258], ["As", 0.8754, 0.375, 0.3258], ["As", 0.6246, 0.625, 0.3258], ["As", 0.8754, 0.875, 0.3258], ["Al", 0.0, 0.0, 0.2793], ["Ga", 0.25, 0.25, 0.2793], ["Al", 0.0, 0.5, 0.2793], ["Ga", 0.25, 0.75, 0.2793], ["Al", 0.5, 0.0, 0.2793], ["Ga", 0.75, 0.25, 0.2793], ["Al", 0.5, 0.5, 0.2793], ["Ga", 0.75, 0.75, 0.2793], ["As", 0.1246, 0.375, 0.2327], ["As", 0.3754, 0.125, 0.2327], ["As", 0.1246, 0.875, 0.2327], ["As", 0.3754, 0.625, 0.2327], ["As", 0.6246, 0.375, 0.2327], ["As", 0.8754, 0.125, 0.2327], ["As", 0.6246, 0.875, 0.2327], ["As", 0.8754, 0.625, 0.2327], ["Al", 0.0, 0.25, 0.1862], ["Ga", 0.25, 0.0, 0.1862], ["Al", 0.0, 0.75, 0.1862], ["Ga", 0.25, 0.5, 0.1862], ["Al", 0.5, 0.25, 0.1862], ["Ga", 0.75, 0.0, 0.1862], ["Al", 0.5, 0.75, 0.1862], ["Ga", 0.75, 0.5, 0.1862], ["As", 0.1246, 0.125, 0.1396], ["As", 0.3754, 0.375, 0.1396], ["As", 0.1246, 0.625, 0.1396], ["As", 0.3754, 0.875, 0.1396], ["As", 0.6246, 0.125, 0.1396], ["As", 0.8754, 0.375, 0.1396], ["As", 0.6246, 0.625, 0.1396], ["As", 0.8754, 0.875, 0.1396], ["Al", 0.0022, 0.9981, 0.0919], ["Ga", 0.2456, 0.2494, 0.093], ["Al", 0.005, 0.4922, 0.0934], ["Ga", 0.2505, 0.7501, 0.0929], ["Al", 0.5086, 0.9971, 0.0918], ["Ga", 0.7457, 0.2491, 0.0922], ["Al", 0.4973, 0.5056, 0.0933], ["Ga", 0.7493, 0.7515, 0.0919], ["As", 0.1132, 0.359, 0.0434], ["As", 0.385, 0.1333, 0.0504], ["As", 0.1295, 0.8755, 0.0438], ["As", 0.3731, 0.6258, 0.0454], ["As", 0.6184, 0.3814, 0.0465], ["As", 0.873, 0.1209, 0.0464], ["As", 0.6272, 0.8685, 0.0397], ["As", 0.8871, 0.627, 0.0499], ["Al", 0.9591, 0.2586, 0.9938], ["Ga", 0.2808, 0.9935, 0.0051], ["Al", 0.0456, 0.7061, 0.0033], ["Ga", 0.2457, 0.4887, 0.0035], ["Al", 0.4603, 0.2923, 0.0014], ["Ga", 0.7726, 0.9845, 0.9961], ["Al", 0.469, 0.7673, 0.9943], ["Ga", 0.7704, 0.4912, 0.008], ["Ti", 0.521, 0.4082, 0.8521], ["O", 0.0861, 0.5518, 0.575], ["O", 0.6752, 0.8798, 0.8087], ["O", 0.8595, 0.6739, 0.6728], ["O", 0.8772, 0.9293, 0.6606], ["Y", 0.3156, 0.2338, 0.9138], ["O", 0.2721, 0.8434, 0.7246], ["O", 0.0136, 0.1282, 0.758], ["O", 0.8803, 0.1953, 0.6792], ["O", 0.4694, 0.1313, 0.5899], ["O", 0.4395, 0.282, 0.7171], ["Ti", 0.9496, 0.2307, 0.8012], ["Ti", 0.4042, 0.7273, 0.6262], ["O", 0.1656, 0.9349, 0.8003], ["O", 0.5204, 0.608, 0.62], ["O", 0.922, 0.6511, 0.7542], ["O", 0.2872, 0.6936, 0.8065], ["O", 0.8649, 0.3745, 0.9819], ["Ti", 0.1405, 0.4641, 0.7727], ["O", 0.128, 0.6597, 0.4937], ["Ti", 0.5825, 0.3908, 0.7354], ["O", 0.4546, 0.0026, 0.7984], ["O", 0.2957, 0.4209, 0.7668], ["O", 0.2197, 0.3037, 0.6991], ["O", 0.0081, 0.7491, 0.8712], ["O", 0.8004, 0.25, 0.5155], ["O", 0.072, 0.606, 0.6574], ["Ti", 0.7665, 0.0083, 0.8226], ["O", 0.0169, 0.0436, 0.516], ["O", 0.9305, 0.4834, 0.5092], ["Ti", 0.299, 0.9492, 0.6832], ["Y", 0.64, 0.1407, 0.5514], ["O", 0.9617, 0.1837, 0.9423], ["O", 0.8208, 0.2803, 0.7699], ["Y", 0.9129, 0.5798, 0.6077], ["O", 0.7148, 0.8108, 0.7162], ["O", 0.6603, 0.7691, 0.5049], ["O", 0.5127, 0.2179, 0.9557], ["O", 0.6395, 0.4758, 0.8833], ["O", 0.2681, 0.0694, 0.9513], ["O", 0.7383, 0.6247, 0.8209], ["Ti", 0.5284, 0.1606, 0.8084], ["O", 0.8987, 0.1356, 0.8448], ["O", 0.1779, 0.8728, 0.5489], ["O", 0.3226, 0.8851, 0.6293], ["Y", 0.8001, 0.8245, 0.5528], ["Ti", 0.8289, 0.0672, 0.6301], ["O", 0.7532, 0.9961, 0.5822], ["Ti", 0.1005, 0.9995, 0.7472], ["O", 0.9942, 0.5055, 0.9059], ["O", 0.6745, 0.2947, 0.697], ["O", 0.4466, 0.3391, 0.6355], ["Ti", 0.8562, 0.1019, 0.9109], ["O", 0.2045, 0.1412, 0.6048], ["Ti", 0.0942, 0.1297, 0.5552], ["O", 0.8467, 0.949, 0.8721], ["O", 0.2451, 0.1033, 0.7552], ["Ti", 0.3006, 0.0384, 0.8096], ["O", 0.5938, 0.3893, 0.5506], ["O", 0.7514, 0.7489, 0.9092], ["Ti", 0.7906, 0.3473, 0.6481], ["O", 0.2923, 0.0662, 0.8691], ["Ti", 0.6351, 0.6366, 0.9141], ["O", 0.2626, 0.6801, 0.5922], ["Y", 0.5389, 0.1714, 0.6592], ["O", 0.6897, 0.0578, 0.6859], ["O", 0.337, 0.823, 0.8836], ["Ti", 0.3507, 0.6699, 0.8593], ["O", 0.0937, 0.5403, 0.8234], ["O", 0.1471, 0.025, 0.6868], ["O", 0.9093, 0.3729, 0.8448], ["O", 0.89, 0.9483, 0.9526], ["O", 0.9048, 0.444, 0.6713], ["Ti", 0.622, 0.7248, 0.813], ["O", 0.1407, 0.6016, 0.978], ["Y", 0.3363, 0.2737, 0.577], ["Ti", 0.3568, 0.9561, 0.9136], ["O", 0.225, 0.6224, 0.8944], ["O", 0.8636, 0.8732, 0.4863], ["O", 0.3122, 0.5742, 0.6669], ["Ti", 0.3516, 0.4073, 0.6738], ["O", 0.7284, 0.5473, 0.9531], ["O", 0.9706, 0.7506, 0.5714], ["Ti", 0.8894, 0.8244, 0.9098], ["O", 0.4394, 0.0255, 0.6936], ["O", 0.9705, 0.1151, 0.6053], ["Y", 0.0856, 0.7421, 0.7957], ["O", 0.6475, 0.0995, 0.8458], ["Ti", 0.9128, 0.3467, 0.5373], ["O", 0.7487, 0.23, 0.9037], ["Ti", 0.8687, 0.8173, 0.7029], ["Y", 0.3521, 0.6645, 0.7344], ["Y", 0.0877, 0.1939, 0.6599], ["O", 0.0591, 0.2812, 0.5442], ["O", 0.5323, 0.712, 0.764], ["O", 0.9844, 0.7394, 0.9524], ["O", 0.5667, 0.3556, 0.7959], ["Y", 0.3507, 0.9669, 0.5602], ["O", 0.3434, 0.3717, 0.9767], ["O", 0.603, 0.1432, 0.758], ["Ti", 0.598, 0.1451, 0.9137], ["O", 0.5094, 0.9781, 0.5195], ["Ti", 0.07, 0.4071, 0.8605], ["O", 0.3756, 0.8791, 0.9751], ["O", 0.7106, 0.0629, 0.9471], ["O", 0.8662, 0.386, 0.5921], ["O", 0.2341, 0.396, 0.623], ["Ti", 0.6219, 0.5296, 0.5837], ["O", 0.3981, 0.4989, 0.8577], ["O", 0.9989, 0.8674, 0.7422], ["O", 0.6899, 0.4733, 0.638], ["O", 0.6958, 0.5035, 0.7372], ["O", 0.4803, 0.8021, 0.5776], ["O", 0.4962, 0.2567, 0.8738], ["Ti", 0.7704, 0.1598, 0.725], ["O", 0.7179, 0.2051, 0.6174], ["O", 0.4829, 0.5001, 0.7099], ["O", 0.1017, 0.3132, 0.8081], ["Y", 0.5795, 0.9413, 0.7371], ["O", 0.3652, 0.7973, 0.4979], ["O", 0.1445, 0.6055, 0.7407], ["O", 0.5284, 0.6836, 0.9522], ["O", 0.8009, 0.0361, 0.7648], ["Ti", 0.0776, 0.6402, 0.9133], ["Ti", 0.5035, 0.7494, 0.5215], ["O", 0.3681, 0.208, 0.8063], ["O", 0.5022, 0.0141, 0.9086], ["O", 0.5303, 0.6912, 0.8622], ["Ti", 0.3077, 0.2615, 0.7503], ["Ti", 0.188, 0.5523, 0.6207], ["O", 0.7408, 0.6375, 0.5762], ["Y", 0.8338, 0.4897, 0.7869], ["O", 0.6294, 0.1348, 0.4788], ["O", 0.2494, 0.1496, 0.5232], ["Ti", 0.9847, 0.5673, 0.7074], ["O", 0.47, 0.7587, 0.6806], ["O", 0.999, 0.4333, 0.7448], ["O", 0.3788, 0.3517, 0.5086], ["Y", 0.8154, 0.4081, 0.9111], ["Ti", 0.1249, 0.729, 0.5529], ["O", 0.1656, 0.3316, 0.8962], ["Y", 0.6329, 0.6373, 0.6878], ["O", 0.5102, 0.5856, 0.528]]}, "structure_after_r2scan": {"lattice_angstrom": [[11.347, 0.0, 0.0], [0.0, 11.347, 0.0], [0.0, 0.0, 30.471]], "sites_fractional": [["Al", 0.9714, 0.9696, 0.4678], ["Ga", 0.2779, 0.2482, 0.4725], ["Al", 0.0294, 0.5414, 0.4715], ["Ga", 0.2535, 0.7339, 0.4568], ["Al", 0.5302, 0.0196, 0.4648], ["Ga", 0.7443, 0.2304, 0.4563], ["Al", 0.5081, 0.4327, 0.5028], ["Ga", 0.7554, 0.7766, 0.4523], ["As", 0.1322, 0.3774, 0.4284], ["As", 0.3799, 0.1228, 0.4201], ["As", 0.1256, 0.8772, 0.4209], ["As", 0.3869, 0.6033, 0.4208], ["As", 0.6206, 0.385, 0.4277], ["As", 0.8853, 0.1163, 0.4164], ["As", 0.6157, 0.8832, 0.411], ["As", 0.8817, 0.628, 0.4195], ["Al", 0.0078, 0.2557, 0.3751], ["Ga", 0.25, 0.0016, 0.3733], ["Al", 0.0033, 0.7532, 0.3721], ["Ga", 0.2521, 0.4978, 0.3742], ["Al", 0.5032, 0.2559, 0.3753], ["Ga", 0.7526, 0.0035, 0.3693], ["Al", 0.49, 0.7407, 0.3722], ["Ga", 0.7488, 0.501, 0.3753], ["As", 0.1246, 0.125, 0.3258], ["As", 0.3754, 0.375, 0.3258], ["As", 0.1246, 0.625, 0.3258], ["As", 0.3754, 0.875, 0.3258], ["As", 0.6246, 0.125, 0.3258], ["As", 0.8754, 0.375, 0.3258], ["As", 0.6246, 0.625, 0.3258], ["As", 0.8754, 0.875, 0.3258], ["Al", 0.0, 0.0, 0.2793], ["Ga", 0.25, 0.25, 0.2793], ["Al", 0.0, 0.5, 0.2793], ["Ga", 0.25, 0.75, 0.2793], ["Al", 0.5, 0.0, 0.2793], ["Ga", 0.75, 0.25, 0.2793], ["Al", 0.5, 0.5, 0.2793], ["Ga", 0.75, 0.75, 0.2793], ["As", 0.1246, 0.375, 0.2327], ["As", 0.3754, 0.125, 0.2327], ["As", 0.1246, 0.875, 0.2327], ["As", 0.3754, 0.625, 0.2327], ["As", 0.6246, 0.375, 0.2327], ["As", 0.8754, 0.125, 0.2327], ["As", 0.6246, 0.875, 0.2327], ["As", 0.8754, 0.625, 0.2327], ["Al", 0.0, 0.25, 0.1862], ["Ga", 0.25, 0.0, 0.1862], ["Al", 0.0, 0.75, 0.1862], ["Ga", 0.25, 0.5, 0.1862], ["Al", 0.5, 0.25, 0.1862], ["Ga", 0.75, 0.0, 0.1862], ["Al", 0.5, 0.75, 0.1862], ["Ga", 0.75, 0.5, 0.1862], ["As", 0.1246, 0.125, 0.1396], ["As", 0.3754, 0.375, 0.1396], ["As", 0.1246, 0.625, 0.1396], ["As", 0.3754, 0.875, 0.1396], ["As", 0.6246, 0.125, 0.1396], ["As", 0.8754, 0.375, 0.1396], ["As", 0.6246, 0.625, 0.1396], ["As", 0.8754, 0.875, 0.1396], ["Al", 0.0022, 0.998, 0.0919], ["Ga", 0.2463, 0.2487, 0.0931], ["Al", 0.0039, 0.493, 0.0933], ["Ga", 0.2506, 0.7501, 0.0929], ["Al", 0.508, 0.9976, 0.0914], ["Ga", 0.7464, 0.2483, 0.0924], ["Al", 0.4979, 0.5048, 0.093], ["Ga", 0.7486, 0.7518, 0.0924], ["As", 0.1126, 0.3586, 0.0431], ["As", 0.3839, 0.133, 0.049], ["As", 0.129, 0.8744, 0.0432], ["As", 0.3728, 0.6259, 0.0447], ["As", 0.618, 0.3785, 0.046], ["As", 0.8728, 0.1201, 0.0455], ["As", 0.626, 0.8671, 0.0391], ["As", 0.8852, 0.6276, 0.0494], ["Al", 0.9583, 0.259, 0.9935], ["Ga", 0.2795, 0.992, 0.004], ["Al", 0.0425, 0.7064, 0.0029], ["Ga", 0.2449, 0.4889, 0.003], ["Al", 0.4593, 0.2923, 0.0006], ["Ga", 0.7717, 0.984, 0.9954], ["Al", 0.4688, 0.7663, 0.9934], ["Ga", 0.7692, 0.4903, 0.008], ["Ti", 0.5217, 0.4058, 0.8512], ["O", 0.0877, 0.5469, 0.5737], ["O", 0.6709, 0.8798, 0.8061], ["O", 0.8597, 0.6721, 0.6699], ["O", 0.8792, 0.9251, 0.6608], ["Y", 0.3162, 0.2326, 0.9143], ["O", 0.2778, 0.8349, 0.724], ["O", 0.0143, 0.1266, 0.7575], ["O", 0.8812, 0.1908, 0.6783], ["O", 0.47, 0.1254, 0.59], ["O", 0.442, 0.2764, 0.7166], ["Ti", 0.9508, 0.229, 0.8016], ["Ti", 0.4056, 0.7205, 0.6257], ["O", 0.1671, 0.9322, 0.7997], ["O", 0.5215, 0.6023, 0.6178], ["O", 0.919, 0.6495, 0.7512], ["O", 0.2886, 0.6895, 0.806], ["O", 0.8649, 0.3753, 0.9813], ["Ti", 0.1392, 0.4646, 0.7712], ["O", 0.1284, 0.6543, 0.4924], ["Ti", 0.5852, 0.3855, 0.7348], ["O", 0.4544, 0.0005, 0.7978], ["O", 0.293, 0.421, 0.7592], ["O", 0.2264, 0.2885, 0.6942], ["O", 0.0084, 0.748, 0.8706], ["O", 0.8025, 0.2438, 0.5149], ["O", 0.0733, 0.6002, 0.656], ["Ti", 0.7649, 0.0058, 0.8215], ["O", 0.0191, 0.0391, 0.5146], ["O", 0.9307, 0.4765, 0.5082], ["Ti", 0.3002, 0.9419, 0.6831], ["Y", 0.6398, 0.1345, 0.5505], ["O", 0.9592, 0.1867, 0.9411], ["O", 0.824, 0.277, 0.7688], ["Y", 0.9146, 0.5743, 0.6059], ["O", 0.7153, 0.8058, 0.7146], ["O", 0.6595, 0.7636, 0.5039], ["O", 0.5087, 0.2191, 0.9539], ["O", 0.6407, 0.4747, 0.8816], ["O", 0.2663, 0.0664, 0.9495], ["O", 0.7401, 0.6253, 0.8188], ["Ti", 0.5286, 0.1574, 0.8077], ["O", 0.8987, 0.1338, 0.8446], ["O", 0.18, 0.8652, 0.5477], ["O", 0.3222, 0.8766, 0.6295], ["Y", 0.8, 0.8191, 0.5515], ["Ti", 0.8282, 0.0607, 0.6299], ["O", 0.7531, 0.9897, 0.582], ["Ti", 0.0995, 0.9963, 0.7475], ["O", 0.9938, 0.5057, 0.9045], ["O", 0.6761, 0.2895, 0.6964], ["O", 0.4497, 0.3344, 0.6346], ["Ti", 0.8561, 0.0997, 0.9109], ["O", 0.2058, 0.1329, 0.6039], ["Ti", 0.0956, 0.1239, 0.5542], ["O", 0.8458, 0.944, 0.8692], ["O", 0.2454, 0.0991, 0.754], ["Ti", 0.301, 0.0371, 0.8091], ["O", 0.5936, 0.3821, 0.549], ["O", 0.7512, 0.7454, 0.9069], ["Ti", 0.7916, 0.3411, 0.6471], ["O", 0.2937, 0.068, 0.868], ["Ti", 0.6349, 0.6339, 0.9138], ["O", 0.2656, 0.6736, 0.5903], ["Y", 0.5404, 0.1654, 0.6586], ["O", 0.6917, 0.0535, 0.6852], ["O", 0.3363, 0.823, 0.8812], ["Ti", 0.3516, 0.6688, 0.8589], ["O", 0.0903, 0.5413, 0.8216], ["O", 0.1466, 0.0145, 0.6868], ["O", 0.9104, 0.3708, 0.8438], ["O", 0.8875, 0.9512, 0.9493], ["O", 0.9026, 0.4426, 0.6703], ["Ti", 0.6216, 0.7232, 0.8123], ["O", 0.1384, 0.603, 0.9767], ["Y", 0.3374, 0.2665, 0.576], ["Ti", 0.3569, 0.9546, 0.913], ["O", 0.2238, 0.6193, 0.8929], ["O", 0.8633, 0.8693, 0.4851], ["O", 0.3144, 0.5691, 0.6658], ["Ti", 0.3534, 0.4012, 0.6725], ["O", 0.7259, 0.5446, 0.9525], ["O", 0.9702, 0.7438, 0.5692], ["Ti", 0.8897, 0.8218, 0.9079], ["O", 0.4411, 0.0193, 0.6927], ["O", 0.9698, 0.1078, 0.6042], ["Y", 0.0872, 0.7404, 0.7958], ["O", 0.6473, 0.0975, 0.8455], ["Ti", 0.9141, 0.3403, 0.5368], ["O", 0.7466, 0.229, 0.9027], ["Ti", 0.8699, 0.8111, 0.7027], ["Y", 0.3544, 0.6561, 0.7342], ["Y", 0.0878, 0.18, 0.6591], ["O", 0.0607, 0.2757, 0.5433], ["O", 0.5342, 0.7058, 0.7629], ["O", 0.9826, 0.7412, 0.9517], ["O", 0.5684, 0.3514, 0.7952], ["Y", 0.3524, 0.96, 0.5603], ["O", 0.3423, 0.3718, 0.9755], ["O", 0.6069, 0.1371, 0.7579], ["Ti", 0.5979, 0.1449, 0.913], ["O", 0.5087, 0.9771, 0.519], ["Ti", 0.0708, 0.408, 0.8597], ["O", 0.3743, 0.8772, 0.9735], ["O", 0.7088, 0.0637, 0.947], ["O", 0.8676, 0.3802, 0.5918], ["O", 0.2393, 0.3933, 0.6203], ["Ti", 0.6232, 0.5205, 0.5828], ["O", 0.398, 0.4958, 0.855], ["O", 0.0001, 0.8637, 0.7422], ["O", 0.6886, 0.4657, 0.637], ["O", 0.6985, 0.4981, 0.7367], ["O", 0.4802, 0.7976, 0.5772], ["O", 0.495, 0.2538, 0.8719], ["Ti", 0.7737, 0.1546, 0.725], ["O", 0.7187, 0.1999, 0.6165], ["O", 0.4874, 0.494, 0.7081], ["O", 0.1028, 0.3139, 0.8066], ["Y", 0.5808, 0.9361, 0.7361], ["O", 0.3684, 0.7916, 0.4965], ["O", 0.1437, 0.6063, 0.74], ["O", 0.5251, 0.6827, 0.9505], ["O", 0.8051, 0.0307, 0.7637], ["Ti", 0.0786, 0.6389, 0.914], ["Ti", 0.5039, 0.7417, 0.5212], ["O", 0.3693, 0.2071, 0.8039], ["O", 0.501, 0.0131, 0.9072], ["O", 0.5299, 0.6877, 0.8608], ["Ti", 0.3075, 0.2567, 0.7482], ["Ti", 0.191, 0.5478, 0.6191], ["O", 0.7415, 0.6284, 0.5743], ["Y", 0.8365, 0.489, 0.7863], ["O", 0.6297, 0.1306, 0.4779], ["O", 0.2499, 0.1448, 0.5224], ["Ti", 0.9841, 0.5645, 0.7051], ["O", 0.474, 0.7501, 0.6797], ["O", 0.0005, 0.4313, 0.7429], ["O", 0.3791, 0.3452, 0.5076], ["Y", 0.8158, 0.4054, 0.9112], ["Ti", 0.1252, 0.7219, 0.5515], ["O", 0.1666, 0.3311, 0.8944], ["Y", 0.6351, 0.631, 0.6869], ["O", 0.5094, 0.5786, 0.5263]]}, "definitions": "The barrier for holes is the channel's valence edge less the insulator's, and that for electrons is the insulator's conduction edge less the channel's. By our own rule, the glass's valence edge passes over one filled level for every 20 anions, which in oxides usually puts it 0.2 to 0.7 eV under the highest, and with nitrogen can put it further. Its conduction edge passes over up to as many empty levels that are spread over fewer than ten atoms.", "run_times": ["r²SCAN and HSE06 on the channel's crystal in our DFT code (8 atoms): 41 s on 16 vCPUs (AMD EPYC).", "melt, quench and vibrations of the glass with PET-MAD, 6 runs (97 atoms): 1,514 to 4,468 s each on 4 vCPUs (AMD EPYC).", "r²SCAN relaxation of the glass in our DFT code, 6 runs (97 atoms): 209 to 408 s each on 16 vCPUs (AMD EPYC).", "levels of the glass in our DFT code, once with HSE06 and twice with dielectric-dependent PBE0, 6 runs (97 atoms): 216 to 552 s each on 16 vCPUs (AMD EPYC, Intel Xeon).", "melt and quench of the insulator on the channel with PET-MAD, 10 runs (231 atoms): 624 to 1,528 s each on 16 vCPUs (AMD EPYC, Intel Xeon).", "r²SCAN relaxation of the stack in our DFT code, 10 runs (231 atoms): 316 to 683 s each on 16 vCPUs (Intel Xeon)."]}